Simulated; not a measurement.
{"formula": "Cs3U2O6(PO4)", "space_group": "C2/c", "property": "surface energy and band edges", "of": {"face": "(1 1 0)", "terminations": ["O, with O at 0.19 Å and Cs4U at 1.45 Å beneath it as cut", "O, with O at 1.28 Å beneath it as cut"]}, "method": {"name": "r²SCAN on a slab", "program": "dft"}, "notes": ["The cut isn't flat, but goes round some atoms.", "The cut breaks 19.4 Cs–O (3.00 to 3.72 Å) and 2.2 U–O (2.16 to 2.41 Å) bonds per nm², for the two new faces together.", "The slab's two sides differ, so its energy and stress are their means, and any pair of numbers is in the order of the terminations.", "The slab is bare and stoichiometric. A learned potential (PET-OMat) chose its cut.", "The values leave out spin–orbit coupling.", "The remaining notes are on the crystal's structure and ground state.", "Where empty 5f levels set the gap, that in r²SCAN can be far narrower than a hybrid functional's, and we haven't tested it against measurement.", "With spin–orbit coupling a gap in r²SCAN is usually too narrow, so it needn't be nearer the real one than the gap without."], "caution": "Some of these results are doubtful; see the notes after them.", "structure": {"cell": {"a": 13.662, "b": 8.174, "c": 12.469, "beta": 114.49}, "sites": [["Cs", "4a", 0, 0, 0], ["Cs", "8f", 0.2027, 0.2117, 0.3179], ["U", "4b", 0, 0.5, 0], ["U", "4c", 0.25, 0.25, 0], ["P", "4e", 0, 0.737, 0.25], ["O", "8f", 0.0422, 0.3683, 0.676], ["O", "8f", 0.0695, 0.3331, 0.4577], ["O", "8f", 0.0936, 0.1546, 0.8334], ["O", "8f", 0.1477, 0.3606, 0.0708], ["O", "8f", 0.2427, 0.057, 0.0735]], "relaxed_in": "r²SCAN", "starting_structure": "a calculated one from the Materials Project", "slab": {"atoms": 96, "thickness_A": 20.5, "surface_cell": {"a": 7.96, "b": 12.17, "gamma": 106.8}}}, "values": {"mean_surface_energy_J_per_m2": null, "ionisation_energy_eV": null, "electron_affinity_eV": null}, "ground_state": {"method": "r²SCAN", "program": "dft", "energy_above_hull_meV_per_atom": 0, "magnetic_order": "none"}, "notes_on_the_results": {"notes": ["As cut, the slab has an electric field inside, from a polar cut or from charge that passes between its sides, and it wasn't relaxed. Another termination of this face needn't have one. Such a field tilts a slab's levels, and makes its energy depend on its thickness. So its figures are unreliable, and none is given as a value."], "on_the_method": {"known_error": "None applies, since it gives no value."}}, "run_times": {"this_property": ["The learned potential PET-OMat, first guess at the structure, which DFT may not use (32 atoms): 11 s on 4 vCPUs (AMD EPYC).", "The learned potential PET-OMat, screening and relaxations of candidate slabs, 5 runs (at most 128 atoms): from 2.2 min (1 face) to 17 min (13 faces) on 16 vCPUs (Intel Xeon), summing to 36 min.", "r²SCAN single point, 30 runs: from 12 s (32 atoms, 3×3×3 k-mesh) to 6.8 min (96 atoms, 35 k-points, cell with vacuum) on 16 vCPUs (AMD EPYC), summing to 69 min.", "r²SCAN single point, 3 runs (32 atoms, 24 k-points): 29 to 46 s each on 4 vCPUs, summing to 1.8 min.", "r²SCAN single point, 2 runs (192 atoms, 20 k-points, cell with vacuum): 12 to 13 min each on 32 vCPUs (AMD EPYC).", "r²SCAN relaxation in a fixed cell, 4 runs (4 k-points, cell with vacuum): from 60 s (64 atoms, 7 steps) to 7.4 min (192 atoms, 7 steps) on 16 vCPUs (AMD EPYC), summing to 14 min.", "r²SCAN single point with band energies, 2 runs (bands at 14 k-points, cell with vacuum): 2.0 min (96 atoms, 6 k-points) and 9.3 min (192 atoms, 4 k-points) on 16 vCPUs (AMD EPYC).", "r²SCAN single point with band energies, 2 runs (32 atoms, bands at 1 k-point): 17 s (15 k-points) and 20 s (18 k-points) on 4 vCPUs (AMD EPYC).", "HSE06 single point with band energies (32 atoms, 18 k-points, bands at 5 k-points): 3.8 min on 32 vCPUs (AMD EPYC).", "HSE06 single point (64 atoms, 2 k-points, cell with vacuum): 13 min on 16 vCPUs (AMD EPYC).", "HSE06 single point, out of memory (128 atoms, 4 k-points, cell with vacuum): 23 s on 16 vCPUs (AMD EPYC).", "Together these used 54 vCPU-hours.", "These runs were for 8 cuts of its faces together."]}}